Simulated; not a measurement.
{"formula": "Mn(SO4)2", "space_group": "C2/m", "property": "relaxed structure and formation energy", "method": {"name": "r²SCAN+U+rVV10 (U = 1.7 eV on Mn)", "program": "dft", "known_error": "On oxides and halides with a U in our tests, it missed measured formation enthalpies by 0.03 eV per atom and volumes by 2% on average. Its competing phases and elements may have used any of our builds. Put on one zero, their energies agreed within 0.13 meV per atom in nine of ten, but about one magnetic run in fifty ended in another state."}, "notes": ["The hull is built from a list of measured and predicted phases of these elements, in the same method. Most of those were relaxed by a learned potential and then loosely by DFT, which in a few left the potential's cell as it was.", "The energies of the metals with a U, and of O₂, F₂ and Cl₂, each have a shift that is fitted to measured formation enthalpies.", "A label such as O1 counts that element's sites, in the structure's order.", "The formation energy is relative to Mn's fitted energy, orthorhombic S₈ and O₂'s fitted energy.", "Its gap is called direct or indirect in the zone of the magnetic cell, which is twice as large as the crystal's primitive cell and folds its bands.", "In our tests on oxides, the gap in r²SCAN with a U missed measured ones by 0.5 eV on average, and was about as often too wide as too narrow.", "r²SCAN+U+rVV10 can choose the wrong magnetic order, or give one to a crystal that really has none."], "caution": "Some of these results are doubtful; see the notes after them.", "values": {"formation_energy_eV_per_atom": -1.431, "energy_above_hull_meV_per_atom": 63, "band_gap_eV": 1.99, "gap_is_direct": false, "least_direct_gap_eV": 2.05, "density_g_per_cm3": 3.02, "volume_Å3_per_atom": 12.33, "magnetic_order": "antiferromagnetic", "kind_of_order_is_decided_in_this_method": true, "net_moment_μB_per_formula_unit": 0.0, "dimensions_of_bonding": 1, "is_polar": false, "nearest_neighbours_Å": {"S–O": 1.42, "Mn–O": 1.91}, "neighbours": {"Mn": "6 O (2 at 1.91 and 4 at 1.93 Å) [MnO₆ octahedron, angles 73 to 107°]", "S": "4 O (1 at 1.42, 1 at 1.50 and 2 at 1.53 Å)", "O1": "1 S at 1.50 Å and 1 Mn at 1.91 Å (S–O–Mn 140°)", "O2": "1 S at 1.42 Å", "O3": "1 S at 1.53 Å and 1 Mn at 1.93 Å (S–O–Mn 94°)"}, "lowest_mixture_of_other_formulas": [{"formula": "Mn2(SO4)3", "space_group": "P2_1/c", "share_of_atoms": 0.773, "formation_energy_eV_per_atom": -1.65, "structure_is_from": "the Materials Project"}, {"formula": "SO3", "space_group": "P2_1/c", "share_of_atoms": 0.182, "formation_energy_eV_per_atom": -1.204, "structure_is_from": "the Materials Project"}, {"formula": "O2", "share_of_atoms": 0.045}], "energy_above_that_mixture_meV_per_atom": 63}, "structure": {"cell": {"a": 9.196, "b": 6.656, "c": 4.486, "beta": 98.91}, "sites": [["Mn", "2a", 0, 0, 0], ["S", "4i", 0.1954, 0, 0.6547], ["O", "4i", 0.1641, 0, 0.3171], ["O", "4i", 0.3498, 0, 0.7463], ["O", "8j", 0.1126, 0.1724, 0.777]], "relaxed_in": "r²SCAN+U+rVV10 (U = 1.7 eV on Mn)", "before_relaxation": {"source": "a calculated one from the Alexandria database", "space_group": "C2/m", "cell": {"a": 8.872, "b": 8.568, "c": 4.586, "beta": 96.46}, "sites": [["Mn", "2a", 0, 0, 0], ["S", "4i", 0.2063, 0, 0.6389], ["O", "4i", 0.1752, 0, 0.3093], ["O", "4i", 0.3668, 0, 0.7155], ["O", "8j", 0.1214, 0.1356, 0.7675]]}}, "notes_on_the_results": {"notes": ["DFT reaches this structure both by itself and after a learned potential has taken the relaxation's first steps. No distortion of lower symmetry was looked for, except any that an order of spins or orbitals brings, so the crystal may be unstable against one.", "The crystal's relaxation moved far from the starting structure.", "Through its 6 O, Mn shares edges with 2 S, and corners with 2 S. Through its 4 O, S shares an edge with 1 Mn, and a corner with 1 Mn.", "The strongest bonds, judged by their lengths, form chains, and the shortest contact between those is O–O at 3.04 Å.", "No other structure of this formula was found to lie lower.", "Occupations of the d shells' natural orbitals, out of 1 for each spin, with U = 1.7 eV on Mn: Mn, majority 0.99 × 3, 0.56, 0.48 and minority 0.33, 0.28, 0.13, 0.12, 0.05."]}, "run_times": {"relaxation_and_ground_state": ["The learned potential PET-OMat, first guess at the structure, which DFT may not use (11 atoms): 13 s on 4 vCPUs (AMD EPYC).", "r²SCAN+U+rVV10 single point, 4 runs (11 atoms): from 7 s (54 k-points, spin-polarised) to 8 s (64 k-points, spin-polarised, light settings) on 4 vCPUs (AMD EPYC), summing to 31 s.", "r²SCAN+U+rVV10 single point, 10 runs (spin-polarised, light settings): from 6 s (22 atoms, 32 k-points) to 12 s (22 atoms, 80 k-points) on 16 vCPUs (AMD EPYC), summing to 85 s.", "r²SCAN+U+rVV10 relaxation, 6 runs (spin-polarised): from 6 s (11 atoms, 64 k-points, 2 steps) to 16 s (22 atoms, 144 k-points, 5 steps) on 16 vCPUs, summing to 78 s.", "r²SCAN+U+rVV10 single point with band energies, 2 runs (22 atoms, 144 k-points, spin-polarised): 23 s (bands at 56 k-points) and 26 s (bands at 105 k-points) on 16 vCPUs (AMD EPYC).", "Together these used 59 vCPU-minutes."]}}